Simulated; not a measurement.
{"formula": "CoAl2Cr3S8", "space_group": "R3m", "property": "dielectric response", "method": {"name": "r²SCAN finite displacements for the vibrations and the Born charges, by forces and Berry phases, and HSE06 perturbation theory for the electronic permittivity, at 0 K, in its magnetic order", "program": "dft", "known_error": "In our tests of this method on magnetic insulators in which HSE06 gave a value, most of them with a U, the electronic permittivity was typically 5% from the measured one (12 crystals, whose mean errors reached 10%), and the static one typically 7% (15, many measured at room temperature, whose mean errors reached 21%)."}, "notes": ["Perturbation theory here doesn't take r²SCAN with spin, so the electronic permittivity is HSE06's, on the same structure.", "The indices and the reflectance, at normal incidence, hold well below the gap and above the vibrations, and the polarisability is by Clausius and Mossotti's relation.", "Tensors have x along a and y in the plane of a and b, and a Born tensor is that of the atom at its site's listed position, with a row for each direction of the field. An element's sites are numbered in the structure's order.", "The listed frequencies are harmonic, at Γ and transverse, with each degenerate set given once. Stability away from Γ wasn't calculated.", "The static permittivity is for a cell that keeps its shape, so it leaves out any part from a piezoelectric strain.", "The remaining notes are on the crystal's structure and ground state.", "r²SCAN's large moments can open a gap in a chalcogenide or pnictide of Fe, Co or Ni that is really a metal, as FeSe is, though a real gap may also be over twice as wide.", "r²SCAN can choose the wrong magnetic order, or give one to a crystal that really has none."], "caution": "Some of these results are doubtful; see the notes after them.", "values": {"static_permittivity": 11.7, "electronic_permittivity": 8.48, "ionic_permittivity": 3.21, "refractive_index": 2.91, "principal_refractive_indices": [2.912, 2.912, 2.912], "birefringence": 0.0, "reflectance_below_the_gap": 0.239, "electronic_polarisability_Å3_per_formula_unit": 41.9, "static_permittivity_tensor": [[11.6, 0, 0], [0, 11.6, 0], [0, 0, 11.9]], "electronic_permittivity_tensor": [[8.48, 0, 0], [0, 8.48, 0], [0, 0, 8.48]], "born_charges_e": [{"site": "Co", "mean": -0.22, "tensor": [[-0.32, 0, 0], [0, -0.32, 0], [0, 0, -0.02]]}, {"site": "Al1", "mean": 3.3, "tensor": [[3.18, 0, 0], [0, 3.18, 0], [0, 0, 3.53]]}, {"site": "Al2", "mean": 3.02, "tensor": [[2.34, 0, 0], [0, 2.34, 0], [0, 0, 4.37]]}, {"site": "Cr", "mean": 2.36, "tensor": [[2.87, -0.45, -0.17], [-0.45, 2.35, 0.1], [0.31, -0.18, 1.88]]}, {"site": "S1", "mean": -2.08, "tensor": [[-1.77, 0, 0], [0, -1.77, 0], [0, 0, -2.7]]}, {"site": "S2", "mean": -1.43, "tensor": [[-1.79, 0, 0], [0, -1.79, 0], [0, 0, -0.71]]}, {"site": "S3", "mean": -1.1, "tensor": [[-0.7, -0.51, -0.66], [-0.51, -1.28, 0.38], [-0.09, 0.05, -1.31]]}, {"site": "S4", "mean": -2.13, "tensor": [[-2.31, 0.26, 0.52], [0.26, -2.02, -0.3], [0.53, -0.3, -2.06]]}], "infrared_active_frequencies_cm-1": [132, 140, 158, 174, 180, 202, 223, 245, 264, 267, 309, 311, 313, 315, 320, 329, 343, 376, 392, 392, 400, 413, 415], "permittivity_that_each_adds": [0.05, 0.0, 0.01, 0.02, 0.0, 0.02, 0.0, 0.0, 0.3, 0.19, 0.12, 0.0, 0.0, 0.07, 0.34, 0.55, 0.4, 0.03, 0.07, 0.01, 0.0, 0.59, 0.42], "other_optical_frequencies_cm-1": [142, 237, 309], "highest_polar_longitudinal_frequency_cm-1": 456}, "structure": {"cell": {"a": 7.009, "c": 17.327}, "sites": [["Co", "3a", 0, 0, 0], ["Al", "3a", 0, 0, 0.2532], ["Al", "3a", 0, 0, 0.6356], ["Cr", "9b", 0.1706, 0.8294, 0.4605], ["S", "3a", 0, 0, 0.3851], ["S", "3a", 0, 0, 0.8689], ["S", "9b", 0.1586, 0.8414, 0.7156], ["S", "9b", 0.1777, 0.8223, 0.2107]], "relaxed_in": "r²SCAN", "starting_structure": "a calculated one, made by putting other elements into a structure from the Materials Project or the Crystallography Open Database and relaxing it with the learned potential PET-OMat"}, "ground_state": {"method": "r²SCAN", "program": "dft", "energy_above_hull_meV_per_atom": 0, "magnetic_order": "antiferromagnetic"}, "notes_on_the_results": {"notes": ["Of the 3.21 that the ions add to the mean permittivity, 0.59 comes from the vibration at 413 cm⁻¹ (kinetic energy 56% Al and 43% S), 0.55 from that at 329 cm⁻¹ (62% S and 37% Cr) and 0.42 from that at 415 cm⁻¹ (54% Al and 45% S). The lowest vibration that adds 0.1 or more is at 264 cm⁻¹ (63% S, 17% Cr and 13% Co), and adds 0.30. The polar vibrations' mean frequency, weighted by what each adds and taken over inverse squares, is 334 cm⁻¹. That leaves out those under 202 cm⁻¹, which together add only 0.09.", "The lowest optical vibration's kinetic energy is 59% Co, 23% S and 17% Cr, and the highest one's 54% Al and 45% S.", "Where the gap without exact exchange is narrow or closed, as it is here, HSE06's electronic permittivity can be far off.", "Whether it has a gap depends on its magnetic state, since it is a metal in at least one other that was tried.", "For comparison, the crystal was relaxed again and calculated wholly in PBEsol, with a U of 3.32 eV on Co and 2.8 eV on Cr. Its volume there is 0.7% smaller. Its gap on the k-mesh is then 0.86 eV. That gives a mean electronic permittivity of 10.57 and a static one of 13.2, with the lowest vibration at 124 cm⁻¹. That relaxation, and any run in PBEsol with phonons or Berry phases, count in this record's times, but not in its values."]}, "run_times": {"this_property": ["r²SCAN finite-difference Γ-point phonons with their ground state (28 atoms, 108 k-points, spin-polarised): 34 min on 16 vCPUs (Intel Xeon).", "r²SCAN single point with Berry-phase polarisation, 23 runs (28 atoms, 6×6×6 k-mesh, spin-polarised): 49 s to 7.0 min each on 16 vCPUs, summing to 84 min.", "HSE06 single point (28 atoms, 25 k-points, spin-polarised): 74 s on 16 vCPUs (Intel Xeon).", "HSE06 DFPT permittivity and Born charges with their ground state (28 atoms, 25 k-points, further k-points of its own for the field's response, spin-polarised): 14 min on 32 vCPUs (Intel Xeon).", "PBEsol+U single point, 2 runs (28 atoms, 25 k-points, spin-polarised): 15 to 21 s each on 4 vCPUs (AMD EPYC).", "PBEsol+U single point, 2 runs (28 atoms, spin-polarised): 24 s (128 k-points) and 27 s (108 k-points) on 16 vCPUs (AMD EPYC).", "PBEsol+U search for the lowest filling of the orbitals (28 atoms, 4 k-points, spin-polarised, light settings): 40 s on 4 vCPUs (AMD EPYC).", "PBEsol+U relaxation (28 atoms, 32 k-points, spin-polarised, 5 steps): 27 s on 16 vCPUs (AMD EPYC).", "PBEsol+U single point with band energies, 2 runs (28 atoms, 108 k-points, spin-polarised): 35 s (bands at 29 k-points) and 36 s (bands at 37 k-points) on 16 vCPUs (AMD EPYC).", "PBEsol+U DFPT Γ-point phonons, permittivity and Born charges with their ground state (28 atoms, 49 k-points, 128-point k-mesh for the field's response in a reduced basis, spin-polarised): 44 min on 32 vCPUs (Intel Xeon).", "Together these used 63 vCPU-hours."]}}